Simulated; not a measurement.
{"formula": "NbRh3", "space_group": "Pm-3m", "property": "the elastic constants, and the bulk, shear and Young's moduli", "method": {"name": "small strains, starting from the crystal as relaxed in rVV10", "program": "VASP 6.6.1", "run_in": "rVV10", "as_run": ["VASP strained the relaxed crystal, in rVV10."], "in_general": "The cell is strained slightly along each independent direction, its atoms are relaxed, and the elastic constants are read from the stresses, in the ground state's own method and magnetic order. The moduli are Hill's means for a dense polycrystal at 0 K. They say how a perfect crystal gives at first, and nothing of when it yields or breaks. Our DFT code, VASP or ABINIT gives the forces and stresses, and our own scripts fit the constants to them. Outside our DFT code they also relax the atoms, and they correct VASP's stress for its cutoff."}, "notes": ["VASP strained the relaxed crystal, in rVV10."], "structure": {"cell": {"a": 3.926}, "sites": [["Nb", "1a", 0, 0, 0], ["Rh", "3c", 0, 0.5, 0.5]], "relaxed_in": "rVV10", "starting_structure": "a measured one from the Crystallography Open Database"}, "values": {"bulk_modulus_in_GPa": 241, "shear_modulus_in_GPa": 141, "Young's_modulus_in_GPa": 355}, "notes_on_the_results": {"notes": ["Elastic constants in GPa (atoms relaxed under strains of about 2%): C₁₁ = 380, C₁₂ = 172, C₄₄ = 174.", "A polycrystal, by Hill's mean: bulk modulus 241 GPa, shear modulus 141 GPa, Young's modulus 355 GPa, Poisson's ratio 0.25."]}, "run_times": {"this_calculation": ["The learned potential PET-OMat, finite-difference Hessian to precondition DFT's relaxation, 2 runs (4 atoms): 1 s each on 4 vCPUs (AMD EPYC).", "VASP, rVV10 relaxation in a fixed cell for the elastic constants, 2 runs (4 atoms, 19×19×19 k-mesh, 1 step): 4.4 to 5.9 min each on 16 vCPUs (AMD EPYC).", "Together these used 2.7 vCPU-hours."]}}